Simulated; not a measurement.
{"formula": "LiBNH5", "space_group": "Pbca", "property": "Seebeck coefficient against doping and temperature", "of": {"carriers": "electrons"}, "method": {"name": "Boltzmann equation at a constant relaxation time, on HSE06's bands with spin–orbit coupling, as our own script fitted them to its levels and r²SCAN's", "program": "The DFT code and BoltzTraP2 26.3.1", "known_error": "In our only tests with gaps over 1 eV in r²SCAN, on three oxides and TiCoSb, whose gaps reach 2.2 eV, it fell short of all 14 measured coefficients, typically by a third. Our checks add no k-points between the lines that a note describes, so a value can occasionally be off by several times what they show, above all where many bands cross near an edge, as in a supercell."}, "notes": ["Each mass is that of one parabolic band with as many electrons and the same conductivity or Seebeck coefficient.", "The values without an axis are for grains of all orientations side by side.", "While one sign of carrier conducts, the coefficient depends on how the relaxation time changes with energy, and not on its length. The second set of values has scattering in proportion to the density of states, which in doped crystals missed measurements by more, nearly always falling short, and sometimes had the wrong sign.", "The highest power factor is sought among the dopings of 10¹⁷ to 10²¹ per cm³ that give the coefficient the carriers' own sign, and leave the Fermi level within 0.5 eV of the gap.", "Doping only moves the Fermi level in the static crystal's bands, which is crude at 10²¹ per cm³. Phonon drag and polarons are left out, and whether the crystal can be so doped or so heated isn't calculated.", "The remaining notes are on the crystal's structure and ground state.", "The gap in r²SCAN+rVV10 is typically 20 to 30% too narrow, by our tests."], "caution": "Some of these results are doubtful; see the notes after them.", "structure": {"cell": {"a": 5.075, "b": 6.856, "c": 13.385}, "sites": [["Li", "8c", 0.0732, 0.0516, 0.1745], ["B", "8c", 0.0441, 0.5986, 0.8503], ["N", "8c", 0.2056, 0.0667, 0.913], ["H", "8c", 0.0412, 0.561, 0.1778], ["H", "8c", 0.0977, 0.6927, 0.7749], ["H", "8c", 0.1295, 0.1962, 0.936], ["H", "8c", 0.141, 0.1832, 0.6072], ["H", "8c", 0.2576, 0.0079, 0.4771]], "relaxed_in": "r²SCAN+rVV10", "starting_structure": "a calculated one from the Materials Project"}, "values": {"net_doping_per_cm3": [1e+18, 1e+19, 1e+20, 1e+21], "seebeck_coefficient_microvolt_per_K": {"300 K": [-425, -232, -79, null], "600 K": [-515, -319, -141, null], "900 K": [-569, -372, -185, null]}, "seebeck_coefficient_with_scattering_by_density_of_states_microvolt_per_K": {"300 K": [-381, -191, -52, null], "600 K": [-468, -272, -101, null], "900 K": [-518, -322, -138, null]}, "seebeck_coefficient_by_axis_microvolt_per_K": {"a": {"300 K": [-424, -232, -79, null], "600 K": [-514, -318, -139, null], "900 K": [-567, -370, -183, null]}, "b": {"300 K": [-426, -233, -80, null], "600 K": [-517, -321, -143, null], "900 K": [-572, -375, -189, null]}, "c": {"300 K": [-425, -232, -79, null], "600 K": [-515, -319, -141, null], "900 K": [-569, -372, -185, null]}}, "conductivity_over_relaxation_time_1e18_per_ohm_m_s": {"300 K": [0.047, 0.47, 4.6, null], "600 K": [0.046, 0.46, 4.5, null], "900 K": [0.045, 0.44, 4.3, null]}, "conductivity_over_relaxation_time_by_axis_1e18_per_ohm_m_s": {"a": {"300 K": [0.047, 0.47, 4.5, null], "600 K": [0.045, 0.45, 4.4, null], "900 K": [0.044, 0.43, 4.2, null]}, "b": {"300 K": [0.042, 0.42, 4.1, null], "600 K": [0.041, 0.41, 4.1, null], "900 K": [0.041, 0.4, 4.0, null]}, "c": {"300 K": [0.053, 0.53, 5.1, null], "600 K": [0.051, 0.51, 5.0, null], "900 K": [0.05, 0.49, 4.8, null]}}, "fermi_level_above_the_conduction_band_bottom_eV": {"300 K": [-0.06, 0.0, 0.13, null], "600 K": [-0.18, -0.06, 0.11, null], "900 K": [-0.32, -0.14, 0.08, null]}, "conductivity_mass_in_electron_masses": {"300 K": [0.6, 0.6, 0.62, null], "600 K": [0.61, 0.61, 0.63, null], "900 K": [0.63, 0.63, 0.65, null]}, "seebeck_mass_in_electron_masses": {"300 K": [0.59, 0.59, 0.59, null], "600 K": [0.59, 0.59, 0.6, null], "900 K": [0.6, 0.6, 0.61, null]}, "highest_power_factor_over_relaxation_time_1e10_W_per_m_K2_s": {"300 K": 3.2, "600 K": 8.9, "900 K": 16}, "doping_at_that_power_factor_per_cm3": {"300 K": 4e+19, "600 K": 1e+20, "900 K": 2e+20}, "seebeck_coefficient_at_that_power_factor_microvolt_per_K": {"300 K": -133, "600 K": -133, "900 K": -137}, "gap_of_these_bands_eV": 5.67}, "ground_state": {"method": "r²SCAN+rVV10", "program": "dft", "energy_above_hull_meV_per_atom": 35, "magnetic_order": "none"}, "notes_on_the_results": {"notes": ["The bands are r²SCAN's, corrected by a fit to HSE06's own levels at 35 k-points. Near the edges the fit misses a point that is left out of it by about 2 meV, on average.", "The bands have a gap of 5.67 eV, against a gap of 4.75 eV in r²SCAN with spin–orbit coupling.", "The sums count the calculated bands' states within 1.2 eV of the band edges, with BoltzTraP2's limit on the Fermi function's argument (fd._FD_XMAX) set to 60. For the second set, our script finds the mean squared velocity at each energy in bins of 0.005 meV, on up to eight randomly shifted k-meshes.", "BoltzTraP2 interpolated the bands from 594 k-points that symmetry leaves distinct, and misses further points near the edges by about 2 meV. The crystal's lattice planes lie up to 13.4 Å apart, so each k-point near a band edge was put on a line of 16 across the zone, at right angles to those planes. As a check, the sums were repeated with lines of half as many, and with a Fourier series that is smoother from one line to the next, each time with other random shifts. That changes the given tables of Seebeck coefficients and conductivities by 2% or less, with a coefficient's size taken as at least 86 μV/K and at most 500.", "A null Seebeck coefficient at one doping is where the Fermi level would lie over 0.5 eV beyond the gap, which wasn't calculated."]}, "run_times": {"this_property": ["r²SCAN single point (64 atoms, 24 k-points): 17 s on 4 vCPUs (AMD EPYC).", "r²SCAN single point (64 atoms, 80 k-points): 8 s on 16 vCPUs (AMD EPYC).", "r²SCAN single point with band energies, 2 runs (64 atoms, 24 k-points): 9 s (bands at 30 k-points) and 18 s (bands at 69 k-points) on 16 vCPUs (AMD EPYC).", "r²SCAN+SOC single point with band energies, 4 runs (64 atoms, 24 k-points): from 10 s (bands at 5 k-points) to 51 s (bands at 117 k-points) on 16 vCPUs (AMD EPYC), summing to 1.9 min.", "Gaussian-process model of a hybrid's correction to the bands, 3 runs: 1 to 2 s each on 4 vCPUs (Intel Xeon), summing to 4 s.", "HSE06+SOC single point with band energies, 2 runs (64 atoms, 8 k-points, light settings): 3.1 min (bands at 12 k-points) and 6.4 min (bands at 18 k-points) on 16 vCPUs (Intel Xeon).", "r²SCAN+SOC single point with band energies, 4 runs (64 atoms, 24 k-points): from 2.4 min to 4.5 min (both of those: bands at 108 k-points) on 16 vCPUs (Intel Xeon), summing to 14 min.", "BoltzTraP2, band interpolation and Boltzmann transport, 3 runs (64 atoms, 10 bands): from 21 s (319 irreducible k-points) to 27 s (594 irreducible k-points) on 4 vCPUs (AMD EPYC), summing to 70 s.", "Together these used 6.9 vCPU-hours."]}}